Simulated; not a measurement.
{"material": "amorphous SiO₂/largely crystalline HfO₂ with an oxide layer of 50% Ca and 50% Sn", "family": "dipole layers between amorphous silica and largely crystalline hafnia", "design": {"dopant": "Sn", "codopant": "Ca", "share": 50}, "added_cations_1e14_per_cm2": {"Ca": 3.63, "Sn": 3.63}, "method": "Learned potentials made this structure. NEP89 quenched the two films, and PET-MAD relaxed them, and then, with every mass set to 25 u, melted the middle of the stack at 5000 K, held it at 3200 K for 4.5 ps, cooled it to 1400 K in 9 ps and then to 100 K, and relaxed it. r²SCAN at 500 eV (PAW, Γ point, dipole correction) then relaxed it for up to 12 steps, towards 0.12 eV/Å. Atoms tagged 0 stayed where the potentials put them, and those tagged 2 moved as one body. The undoped stacks' and crystalline oxides' values were calculated beforehand in the DFT code, with the same PAW files. A threshold shift is the vacuum step of a blank, which is the same stack with a layer of HfO₂, less this stack's.", "check_against_measurements": "This method missed its check: for six elements, differences between mean shifts were 0.32 V off, where 0.25 was allowed and predicting no change gives 0.44. That supports a large change's direction, and not its size. The other quantities are unchecked. No measured shift was compared for Ca. No measured shift was compared for Sn.", "limits": "There is no silicon channel, gate metal or fixed charge, and the layer was put at the interface by hand. The potentials have no explicit long-range electrostatics. PET-MAD's energies favour large dipoles more than r²SCAN's do, so it probably exaggerates differences between layers. The slab's free faces can set its gap. The melt's height is fixed by an assumed volume for each oxide, which the added thickness mostly repeats.", "note": "This is one small glass. Its step scatters from glass to glass by 0.6 to 1.2 V, depending on the layer, so only the mean of many is a prediction. A state's shares are as the DFT code divides it among the atoms, and another division would give other shares.", "zero_of_the_shifts": "The blank only adds HfO₂ to HfO₂, which should shift nothing, yet its vacuum step lies 0.26 ± 0.05 V from that of the stack with no layer, for an unknown cause. So the zero of these shifts is unsure by about that much, and those from the blank were mostly more negative than the measured ones.", "threshold_shift_of_all_cells_V": {"mean": -0.522, "standard_error": 0.074, "cells": 123, "mean_from_the_stack_with_no_layer": -0.273}, "r2SCAN": {"vacuum_step_hafnia_less_silica_eV": -0.537, "slab_gap_eV": 2.842, "highest_filled_state_shares": {"Si": 0.0, "O": 0.95, "Hf": 0.05, "Sn": 0.0, "Ca": 0.0}, "lowest_empty_state_shares": {"Si": 0.04, "O": 0.6, "Hf": 0.03, "Sn": 0.31, "Ca": 0.03}, "threshold_shift_V": -1.242, "largest_force_left_eV_per_angstrom": 0.097, "dopants": {"Ca": {"effective_coordination_number": 4.31, "oxygen_bond_angstrom": 2.338, "share_of_its_oxygens_on_Si": 0.65, "share_of_its_oxygens_on_Hf": 0.35}, "Sn": {"effective_coordination_number": 4.53, "oxygen_bond_angstrom": 2.005, "share_of_its_oxygens_on_Si": 0.47, "share_of_its_oxygens_on_Hf": 0.53}}, "Si_O_Si_bridges": 42, "oxygens_on_one_Si": 12, "O_O_bonds": 0}, "structure_from_the_learned_potentials": {"cell_angstrom": [10.5, 10.5, 29.0], "elements": "Si O O Si O O O O O O O O O O Si O O O O Si O Si O Si O O O Si O O Si O Si Si O O O O O Si O O Si Si Si Si Si O O O O O O Si Si O O O Si Si Si Si O O O O O O Si Si O O O O O Hf O O Hf Hf O O O Hf Hf O Hf O Hf O O Hf O O O O O O O O O O Hf Hf O Hf O Hf Hf Hf O O Hf O O O O O O O O Hf O O O O O O Hf O O Hf O Hf Hf O Hf O Hf Hf Hf O O O Sn Ca O O O O O Sn O Sn O O Ca Ca O O Ca O O Sn", "tags": "01100000110010110111111101010010011001101110101111100110110000110000011012222112121222122211122222122121112111112111221112112121122211112221212211111111111111111111", "positions_angstrom": [[5.218, 5.362, 8.011], [9.431, 3.224, 13.535], [8.463, 5.873, 10.047], [4.324, 3.213, 6.122], [1.137, 1.319, 5.938], [6.629, 0.207, 6.14], [0.399, 10.289, 8.092], [4.559, 6.758, 7.452], [2.614, 4.776, 9.845], [3.59, 3.772, 16.22], [2.836, 3.386, 5.48], [2.194, 7.564, 6.668], [0.813, 8.217, 9.97], [7.838, 1.337, 8.257], [1.545, 3.509, 9.376], [9.376, 5.676, 12.396], [4.456, 1.588, 6.251], [8.963, 9.283, 9.673], [7.064, 7.158, 11.882], [10.394, 9.459, 13.745], [5.232, 5.378, 9.612], [4.53, 9.736, 9.496], [4.239, 0.388, 10.665], [5.059, 1.777, 10.898], [0.028, 6.51, 5.519], [1.046, 4.801, 13.787], [10.154, 7.907, 7.673], [9.899, 4.741, 13.729], [5.563, 3.87, 5.246], [4.366, 4.037, 7.544], [5.56, 4.004, 12.733], [4.326, 9.26, 6.299], [7.028, 4.199, 5.948], [9.241, 4.798, 9.093], [9.338, 5.502, 15.04], [3.38, 8.829, 8.664], [7.637, 2.713, 6.156], [5.442, 8.685, 10.386], [5.271, 2.417, 12.395], [1.472, 2.885, 6.216], [4.335, 4.801, 11.956], [7.425, 9.747, 11.787], [6.272, 8.592, 11.819], [0.607, 7.782, 6.349], [4.112, 4.476, 10.383], [0.201, 0.11, 6.47], [8.857, 10.019, 11.1], [6.96, 4.557, 12.055], [10.09, 9.722, 12.108], [4.475, 1.088, 14.76], [7.224, 7.165, 19.357], [1.792, 2.91, 7.808], [9.182, 0.542, 6.159], [7.915, 5.809, 11.606], [7.986, 1.924, 9.712], [9.522, 5.233, 7.569], [6.566, 1.706, 10.38], [4.305, 2.917, 10.052], [10.381, 8.952, 8.905], [7.81, 1.194, 6.656], [5.103, 0.162, 6.692], [3.623, 8.076, 7.238], [0.274, 4.613, 9.602], [8.476, 3.427, 9.459], [5.194, 0.178, 8.3], [0.514, 9.245, 5.635], [6.644, 5.122, 7.243], [0.252, 3.848, 5.743], [9.777, 5.136, 5.982], [1.96, 8.048, 15.298], [1.385, 2.427, 10.498], [8.309, 4.967, 5.26], [1.893, 4.766, 17.959], [5.388, 8.482, 21.93], [5.389, 5.763, 21.745], [1.892, 7.017, 23.327], [1.89, 5.764, 21.745], [7.102, 1.887, 19.66], [8.923, 5.994, 19.558], [5.386, 1.762, 23.318], [7.088, 9.884, 19.998], [3.636, 0.469, 23.683], [3.622, 9.882, 20.137], [7.137, 9.599, 22.215], [0.138, 4.354, 22.233], [1.886, 3.237, 21.936], [3.579, 8.611, 18.544], [7.135, 2.909, 23.753], [8.885, 1.762, 23.321], [8.888, 3.24, 21.94], [5.473, 4.204, 14.321], [3.575, 3.36, 18.432], [8.973, 1.964, 17.907], [7.137, 8.163, 23.749], [1.882, 0.513, 21.732], [8.892, 5.768, 21.751], [8.885, 0.515, 21.732], [1.89, 8.484, 21.929], [0.091, 9.85, 20.048], [0.136, 2.908, 23.754], [5.386, 0.511, 21.731], [3.713, 7.154, 19.984], [3.638, 4.352, 22.225], [1.869, 0.793, 19.645], [0.066, 1.826, 19.847], [5.479, 6.061, 19.59], [3.64, 8.165, 23.748], [1.905, 6.017, 19.648], [7.2, 3.333, 18.271], [0.104, 3.273, 18.383], [6.624, 9.747, 16.005], [3.368, 8.854, 15.682], [5.389, 7.015, 23.328], [7.231, 7.23, 16.358], [0.143, 7.162, 19.94], [10.458, 0.468, 14.278], [7.135, 0.467, 23.688], [3.641, 5.72, 23.7], [1.911, 9.903, 18.191], [7.093, 3.0, 16.206], [1.914, 2.229, 18.18], [3.639, 9.6, 22.211], [7.122, 4.669, 20.081], [3.608, 4.627, 20.029], [7.139, 5.72, 23.705], [0.214, 4.604, 20.025], [8.889, 8.486, 21.937], [3.695, 1.9, 19.89], [8.849, 0.588, 19.523], [5.388, 3.236, 21.934], [0.146, 5.721, 23.708], [1.885, 1.762, 23.32], [8.858, 4.494, 18.194], [5.379, 0.743, 19.618], [6.894, 8.705, 17.846], [5.214, 9.881, 18.152], [0.14, 9.602, 22.213], [0.133, 0.467, 23.689], [8.891, 7.019, 23.334], [0.262, 8.548, 18.405], [7.138, 4.354, 22.23], [1.987, 7.397, 18.181], [3.636, 2.909, 23.749], [0.143, 8.165, 23.747], [5.224, 2.608, 15.717], [0.953, 6.427, 11.065], [5.171, 2.14, 17.8], [1.339, 8.576, 13.834], [5.336, 8.81, 13.135], [5.114, 7.368, 17.874], [9.004, 1.143, 10.752], [1.764, 4.655, 15.776], [0.346, 3.394, 16.282], [5.043, 9.722, 14.91], [8.847, 9.577, 18.045], [9.537, 6.984, 17.759], [9.202, 2.004, 15.521], [5.348, 5.953, 16.115], [5.482, 4.686, 18.058], [0.597, 8.273, 16.201], [0.253, 1.826, 12.315], [9.171, 8.52, 14.263], [2.514, 6.493, 15.421], [9.136, 7.287, 15.817]]}, "structure_after_r2SCAN": {"cell_angstrom": [10.5, 10.5, 29.0], "elements": "Si O O Si O O O O O O O O O O Si O O O O Si O Si O Si O O O Si O O Si O Si Si O O O O O Si O O Si Si Si Si Si O O O O O O Si Si O O O Si Si Si Si O O O O O O Si Si O O O O O Hf O O Hf Hf O O O Hf Hf O Hf O Hf O O Hf O O O O O O O O O O Hf Hf O Hf O Hf Hf Hf O O Hf O O O O O O O O Hf O O O O O O Hf O O Hf O Hf Hf O Hf O Hf Hf Hf O O O Sn Ca O O O O O Sn O Sn O O Ca Ca O O Ca O O Sn", "tags": "01100000110010110111111101010010011001101110101111100110110000110000011012222112121222122211122222122121112111112111221112112121122211112221212211111111111111111111", "positions_angstrom": [[5.218, 5.362, 8.011], [9.317, 3.184, 13.244], [8.345, 5.959, 9.88], [4.324, 3.213, 6.122], [1.137, 1.319, 5.938], [6.629, 0.207, 6.14], [0.399, 10.289, 8.092], [4.559, 6.758, 7.452], [2.548, 4.832, 9.739], [3.412, 3.741, 15.773], [2.836, 3.386, 5.48], [2.194, 7.564, 6.668], [0.777, 8.201, 9.98], [7.838, 1.337, 8.257], [1.497, 3.536, 9.348], [9.288, 5.674, 12.172], [4.456, 1.588, 6.251], [8.929, 9.318, 9.586], [7.022, 7.206, 11.811], [10.411, 9.448, 13.501], [5.197, 5.389, 9.601], [4.509, 9.758, 9.479], [4.196, 0.406, 10.641], [4.986, 1.816, 10.847], [0.028, 6.51, 5.519], [0.947, 4.781, 13.383], [10.154, 7.907, 7.673], [9.794, 4.688, 13.448], [5.563, 3.87, 5.246], [4.366, 4.037, 7.544], [5.494, 4.099, 12.573], [4.326, 9.26, 6.299], [7.028, 4.199, 5.948], [9.19, 4.828, 9.075], [9.309, 5.492, 14.761], [3.38, 8.829, 8.664], [7.637, 2.713, 6.156], [5.458, 8.72, 10.31], [5.204, 2.496, 12.326], [1.472, 2.885, 6.216], [4.208, 4.856, 11.869], [7.416, 9.802, 11.716], [6.265, 8.647, 11.742], [0.607, 7.782, 6.349], [4.021, 4.506, 10.302], [0.201, 0.11, 6.47], [8.822, 10.094, 10.986], [6.865, 4.616, 11.852], [10.127, 9.862, 11.903], [4.311, 1.1, 14.486], [7.114, 7.236, 18.908], [1.792, 2.91, 7.808], [9.182, 0.542, 6.159], [7.827, 5.869, 11.434], [7.912, 1.99, 9.682], [9.522, 5.233, 7.569], [6.488, 1.75, 10.327], [4.221, 2.944, 9.998], [10.381, 8.952, 8.905], [7.81, 1.194, 6.656], [5.103, 0.162, 6.692], [3.623, 8.076, 7.238], [0.194, 4.582, 9.637], [8.352, 3.5, 9.414], [5.194, 0.178, 8.3], [0.514, 9.245, 5.635], [6.644, 5.122, 7.243], [0.252, 3.848, 5.743], [9.777, 5.136, 5.982], [1.903, 8.05, 14.958], [1.431, 2.448, 10.466], [8.309, 4.967, 5.26], [1.748, 4.845, 17.484], [5.258, 8.565, 21.436], [5.259, 5.846, 21.251], [1.761, 7.101, 22.833], [1.76, 5.847, 21.251], [6.964, 1.957, 19.202], [8.805, 6.07, 19.092], [5.256, 1.845, 22.824], [6.94, 9.946, 19.46], [3.506, 0.552, 23.189], [3.505, 9.97, 19.628], [7.007, 9.683, 21.722], [0.008, 4.438, 21.739], [1.755, 3.32, 21.442], [3.446, 8.693, 18.041], [7.004, 2.993, 23.259], [8.755, 1.845, 22.827], [8.758, 3.324, 21.446], [5.438, 4.356, 14.139], [3.432, 3.432, 17.989], [8.846, 2.056, 17.488], [7.007, 8.247, 23.255], [1.751, 0.597, 21.238], [8.762, 5.852, 21.257], [8.754, 0.598, 21.238], [1.76, 8.567, 21.435], [-0.027, 9.947, 19.571], [0.006, 2.992, 23.26], [5.256, 0.594, 21.237], [3.577, 7.243, 19.49], [3.508, 4.435, 21.731], [1.735, 0.871, 19.17], [-0.064, 1.92, 19.398], [5.347, 6.139, 19.107], [3.509, 8.249, 23.254], [1.773, 6.118, 19.174], [7.085, 3.409, 17.825], [-0.031, 3.349, 17.93], [6.69, 9.93, 15.623], [3.302, 8.836, 15.438], [5.259, 7.099, 22.834], [7.087, 7.346, 15.89], [0.025, 7.26, 19.477], [10.456, 0.408, 14.144], [7.004, 0.551, 23.194], [3.511, 5.804, 23.206], [1.77, 9.991, 17.709], [6.991, 2.927, 15.798], [1.778, 2.308, 17.735], [3.509, 9.684, 21.718], [6.984, 4.744, 19.588], [3.486, 4.725, 19.541], [7.009, 5.804, 23.212], [0.089, 4.697, 19.541], [8.759, 8.57, 21.444], [3.556, 1.992, 19.445], [8.732, 0.684, 19.062], [5.258, 3.32, 21.44], [0.016, 5.805, 23.214], [1.754, 1.845, 22.826], [8.731, 4.584, 17.714], [5.229, 0.828, 19.126], [6.805, 8.814, 17.457], [5.068, 9.986, 17.603], [0.01, 9.686, 21.72], [0.003, 0.551, 23.195], [8.761, 7.102, 22.84], [0.138, 8.645, 17.947], [7.008, 4.438, 21.736], [1.858, 7.473, 17.689], [3.506, 2.993, 23.255], [0.013, 8.248, 23.253], [5.102, 2.662, 15.351], [0.985, 6.443, 11.166], [5.027, 2.219, 17.39], [1.359, 8.566, 13.462], [5.278, 8.836, 13.008], [5.029, 7.478, 17.447], [8.948, 1.219, 10.684], [1.639, 4.666, 15.372], [0.223, 3.383, 15.832], [4.986, 9.797, 14.744], [8.764, 9.683, 17.58], [9.396, 7.083, 17.322], [9.021, 1.909, 15.187], [5.168, 6.123, 15.669], [5.353, 4.776, 17.548], [0.495, 8.33, 15.758], [0.289, 1.789, 12.212], [9.16, 8.458, 13.812], [2.428, 6.494, 14.989], [8.991, 7.311, 15.402]]}, "run_times": ["melt and quench of 2 cells with the learned potential PET-MAD, 64 runs (164 atoms): 2,916 to 5,098 s each on 4 vCPUs (AMD EPYC, Intel Xeon).", "r²SCAN relaxation, 128 runs (164 atoms): 119 to 1,020 s each on 16 vCPUs (AMD EPYC, Intel Xeon).", "HSE06 single point, 2 runs (164 atoms): 821 to 843 s each on 16 vCPUs (Intel Xeon)."]}